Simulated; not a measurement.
{"material": "amorphous As₁₄Te₈₆", "family": "selector and phase-change alloys", "design": {"base": "Te", "second": "As", "second_percent": 14, "third": null, "third_percent": 0, "fourth": null, "fourth_percent": 0}, "nominal_atomic_percent": {"As": 14.0, "Te": 86.0}, "method": "One cell of this glass, which learned potentials quenched from the melt and DFT then relaxed. One cell's values scatter about the glass's. The melts were cooled under a load, which was chosen to bring six trial glasses near their measured densities. So fast a quench leaves more disorder than a real glass has, and the composition may really crystallise or unmix. VASP then calculated the cells in r²SCAN+rVV10 at one k-point, without spin. A cell counts as relaxed if no force is over 0.15 eV/Å. A learned potential proposes how the ions follow a strain or a field, and directions in which it slides are pinned. That can leave one cell's modulus a fifth too high. The moduli are Voigt's averages, an upper bound. Neighbours are counted within 0.4 Å of the sum of their covalent radii but not across four-membered rings, and their means are over the atoms. The mean bond length averages each kind of bond's median. The formation energy is from the elements' crystals and molecules, whose runs had their own cutoff and k-meshes, with no correction. The electrons' responses are plain r²SCAN's. The spectrum is of independent electrons on a finer mesh, with the empty bands raised by HSE06's shift. Tauc's line is fitted where α is 100,000 to 400,000 per cm. The index is at 1550 nm, from that spectrum alone. The index leaves out the defects' absorption, below the Tauc gap or under 0.25 eV in r²SCAN. A nearly gapless cell's index can be a fifth from the others'.", "check_against_measurements": {"summary": "Against measurements on chalcogenide films and glasses, this method's mean error, and its root-mean-square error in a change, were: density 3% low and 4% (32 cases, and 1 with no value); Young's modulus 14% low and 20% (32 cases); index 7% high and 11% (18 cases); dielectric constant κ 4% high and 24% (8 cases, and 2 with no value); Tauc gap 22% low and 29% (27 cases). Over amorphous materials of all sorts, they were 1% high and 2% for 50 bond lengths, and 1% high and 13% for 53 coordination numbers. Between like materials the Tauc gap did no better than predicting no change. There were too few cases to judge dielectric constant κ. No formation energy or thermal conductivity was compared.", "properties": {"density": {"bar": "met", "least_change_taken_as_resolved": "10%"}, "Young's modulus": {"bar": "missed, with an error in a change of 20%, against a bar of 13% and 44% for predicting no change", "least_change_taken_as_resolved": "22%"}, "refractive index": {"bar": "missed, with an error in a change of 11%, against a bar of 3.5% and 22% for predicting no change", "least_change_taken_as_resolved": "13%"}, "mean bond length": {"bar": "missed, with an error in a change of 2.7% among films, against a bar of 2% and 22% for predicting no change", "least_change_taken_as_resolved": "4%"}, "mean coordination number": {"bar": "missed, with an error in a change of 13% (15% among films), against a bar of 10% and 69% for predicting no change", "least_change_taken_as_resolved": "17%"}}, "failed": {"Tauc gap, between like materials": "an error in a change of 29%, against a bar of 9% and 24% for predicting no change"}}, "atoms_in_the_cell": {"As": 14, "Te": 86}, "density_g_per_cm3": 5.547, "youngs_modulus_gpa": 17.785, "mean_coordination": 2.24, "mean_bond_length_angstrom": 2.762, "formation_energy_ev_per_atom": 0.12, "bulk_modulus_gpa": 13.654, "shear_modulus_gpa": 6.932, "failures": [], "structure_from_the_learned_potential": {"cubic_cell_side_angstrom": 15.064, "positions_angstrom": {"As": [[7.525, 7.167, 10.994], [4.844, 1.647, 10.067], [15.046, 7.722, 7.475], [0.315, 4.693, 1.09], [11.524, 6.383, 8.306], [13.875, 13.264, 5.594], [14.723, 5.387, 8.225], [0.332, 0.315, 2.327], [11.862, 0.308, 14.144], [8.311, 9.491, 11.283], [7.425, 10.884, 4.305], [9.11, 9.725, 8.927], [8.232, 1.748, 12.618], [1.093, 10.358, 13.442]], "Te": [[4.91, 7.895, 10.906], [1.387, 14.401, 14.095], [4.739, 8.908, 14.637], [12.842, 8.61, 8.558], [3.339, 3.868, 10.056], [12.728, 14.818, 8.717], [7.459, 3.591, 10.919], [2.199, 7.835, 13.742], [13.775, 2.49, 9.66], [11.011, 10.774, 14.304], [6.128, 1.341, 7.809], [8.494, 7.578, 4.039], [4.284, 1.476, 5.737], [6.229, 2.481, 1.92], [7.612, 6.268, 13.481], [9.03, 7.227, 7.987], [3.149, 3.444, 14.622], [7.792, 8.559, 15.023], [6.673, 14.72, 2.116], [1.771, 4.142, 7.102], [12.046, 14.865, 3.904], [4.164, 10.521, 2.819], [14.171, 8.757, 1.31], [3.49, 14.265, 0.85], [11.559, 3.381, 6.312], [8.545, 5.764, 1.938], [14.878, 11.201, 7.34], [1.015, 13.47, 4.147], [7.307, 11.547, 1.782], [13.95, 14.61, 11.381], [1.205, 4.056, 3.51], [2.532, 7.34, 5.169], [13.148, 5.966, 1.807], [2.659, 1.6, 2.333], [4.336, 5.645, 1.21], [5.808, 7.511, 4.632], [10.514, 8.49, 0.74], [6.82, 12.867, 7.964], [5.238, 10.636, 10.63], [3.511, 7.543, 7.951], [5.205, 12.514, 4.693], [9.394, 3.209, 14.494], [1.935, 9.897, 4.319], [11.005, 6.14, 11.308], [10.938, 0.532, 6.38], [4.472, 4.734, 12.451], [14.243, 8.426, 13.518], [5.908, 1.07, 13.65], [12.045, 5.914, 14.078], [0.845, 11.213, 0.755], [11.406, 3.108, 11.175], [6.437, 14.084, 11.844], [14.01, 11.834, 11.55], [1.923, 1.607, 12.594], [14.296, 6.903, 5.049], [13.3, 10.916, 4.446], [10.799, 13.659, 12.355], [8.592, 3.693, 5.592], [9.381, 12.463, 5.01], [1.075, 8.417, 10.566], [9.816, 0.731, 0.624], [11.63, 6.337, 5.508], [4.632, 11.32, 13.394], [7.969, 15.008, 4.541], [1.09, 11.661, 9.81], [13.654, 2.567, 0.759], [5.624, 5.98, 6.998], [5.738, 3.613, 4.391], [14.033, 2.019, 3.846], [11.618, 12.238, 8.318], [9.189, 13.186, 9.418], [2.924, 14.874, 10.035], [9.756, 3.566, 3.125], [2.355, 14.493, 7.329], [0.394, 1.717, 7.285], [10.889, 9.027, 11.614], [10.632, 12.458, 1.507], [3.799, 11.838, 6.941], [10.949, 9.909, 5.42], [8.34, 12.691, 13.315], [13.805, 3.847, 13.272], [0.463, 5.687, 10.695], [13.038, 13.653, 0.708], [2.047, 7.205, 1.504], [6.767, 10.054, 7.732], [9.487, 3.079, 9.059]]}}, "structure_relaxed_by_dft": {"cubic_cell_side_angstrom": 15.325, "positions_angstrom": {"As": [[7.933, 7.3, 11.294], [4.799, 1.585, 10.537], [15.133, 7.955, 7.428], [0.231, 4.715, 1.042], [11.614, 6.44, 8.874], [14.045, 13.461, 5.5], [14.885, 5.571, 8.008], [0.139, 0.343, 2.27], [12.178, 0.026, 14.709], [8.591, 9.694, 11.466], [7.359, 11.102, 4.087], [9.375, 9.804, 9.064], [8.392, 1.949, 12.933], [1.475, 10.255, 13.509]], "Te": [[5.338, 8.09, 11.044], [1.35, 14.286, 14.261], [5.108, 8.582, 14.653], [12.964, 8.661, 8.766], [3.218, 3.751, 10.587], [13.002, 14.974, 8.754], [7.422, 3.699, 11.172], [2.365, 7.761, 13.989], [14.183, 2.615, 9.504], [11.646, 10.84, 14.235], [6.052, 1.369, 8.228], [8.369, 8.188, 4.019], [4.219, 1.123, 6.154], [7.037, 2.977, 2.131], [8.102, 6.445, 13.806], [9.186, 7.215, 8.21], [3.406, 3.608, 15.009], [8.233, 8.725, 0.065], [6.615, 0.183, 2.178], [1.684, 4.523, 6.888], [12.181, 15.237, 4.044], [3.94, 10.233, 2.725], [14.526, 8.99, 1.107], [3.376, 14.459, 0.824], [12.673, 3.269, 7.076], [8.833, 5.944, 2.425], [15.04, 11.302, 7.182], [0.734, 13.462, 3.77], [6.895, 11.657, 1.525], [14.164, 14.682, 11.369], [1.069, 4.135, 3.503], [2.482, 7.594, 5.701], [13.355, 5.996, 1.802], [2.531, 1.489, 2.249], [4.245, 5.635, 1.4], [5.683, 7.885, 4.659], [11.009, 8.909, 0.805], [7.266, 12.991, 8.099], [5.266, 10.813, 11.045], [3.778, 8.032, 8.161], [5.14, 12.58, 4.089], [9.618, 3.362, 14.797], [1.914, 10.09, 4.576], [11.136, 5.955, 11.477], [11.098, 1.177, 6.313], [4.627, 4.872, 12.73], [14.763, 8.451, 13.48], [6.185, 1.095, 14.099], [12.316, 6.146, 14.47], [0.787, 11.275, 0.489], [11.445, 3.151, 11.226], [6.655, 14.138, 12.668], [14.446, 11.938, 11.388], [1.924, 1.315, 12.792], [14.269, 7.362, 4.954], [13.328, 11.304, 4.128], [11.239, 13.987, 12.602], [7.945, 3.89, 6.116], [9.329, 12.938, 4.467], [1.187, 8.161, 10.924], [9.968, 0.825, 0.554], [11.592, 7.455, 5.206], [4.692, 11.129, 13.868], [7.406, 15.077, 4.784], [1.145, 11.733, 9.528], [14.07, 2.568, 0.428], [5.892, 6.505, 7.149], [5.7, 3.788, 4.388], [14.419, 2.082, 3.988], [11.996, 12.451, 8.331], [9.54, 12.883, 9.699], [2.759, 15.171, 10.501], [10.004, 4.237, 4.283], [2.721, 14.325, 7.264], [1.395, 2.089, 8.298], [11.166, 9.342, 11.891], [9.665, 12.845, 1.549], [4.323, 12.111, 6.786], [11.07, 10.279, 5.427], [8.882, 12.722, 13.747], [13.957, 4.045, 13.403], [0.14, 5.593, 10.602], [12.57, 13.401, 1.127], [1.985, 7.387, 1.555], [7.267, 10.203, 7.572], [9.401, 2.862, 9.34]]}}, "run_times": ["melt and quench on a learned NEP in LAMMPS, and an anneal on PET-MAD-S 1.6, 6 runs (100 atoms): 913 to 1,168 s each on 4 vCPUs (AMD EPYC).", "r²SCAN+rVV10 relaxation in VASP, 6 runs (100 atoms): 1,782 to 6,401 s each on 16 vCPUs (AMD EPYC).", "a step, with no result, 4 runs: 67 to 135 s each on 16 vCPUs (AMD EPYC, Intel Xeon).", "r²SCAN+rVV10 elastic constants in VASP, 6 runs (100 atoms): 1,201 to 7,355 s each on 16 vCPUs (AMD EPYC, Intel Xeon).", "HSE06 levels in VASP, 4 runs (100 atoms): 230 to 396 s each on 16 vCPUs (AMD EPYC).", "r²SCAN optical spectrum in VASP, 4 runs (100 atoms): 475 to 931 s each on 16 vCPUs (AMD EPYC, Intel Xeon)."]}